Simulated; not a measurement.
{"formula": "NaAuSn", "space_group": "Pnma", "property": "electric field gradients and quadrupole couplings", "method": {"name": "r²SCAN", "program": "dft", "known_error": "These runs use's own PAW data, which differ from the ground state's."}, "notes": ["The gradients are for atoms at rest. Vzz is the tensor's principal value of largest size. A coupling is the size of eQVzz/h, for the isotope's tabulated quadrupole moment Q (Stone, IAEA, INDC(NDS)-0833, 2021).", "Spin–orbit coupling is left out, which can move the gradients at and beside Au and Sn. In our tests it moved some heavy elements' by next to nothing, and Bi's in Bi₂Se₃ by over half."], "caution": "Some of these results are doubtful; see the notes after them.", "values": {"sites": {"Na": {"Vzz_1e21_V_per_m2": 0.47, "asymmetry": 0.4, "isotope": "23Na", "quadrupole_coupling_size_MHz": 1.19, "highest_NQR_line_MHz": 0.611}, "Au": {"Vzz_1e21_V_per_m2": 18.5, "asymmetry": 0.19, "Vzz_axis": "at 79° to its shortest bond (to Sn)", "isotope": "197Au", "quadrupole_coupling_size_MHz": 244, "highest_NQR_line_MHz": 123}, "Sn": {"Vzz_1e21_V_per_m2": -9.42, "asymmetry": 0.71}}}, "structure": {"cell": {"a": 7.513, "b": 4.601, "c": 8.099}, "sites": [["Na", "4c", 0.0155, 0.25, 0.1741], ["Au", "4c", 0.2939, 0.25, 0.8779], ["Sn", "4c", 0.1627, 0.25, 0.5639]], "relaxed_in": "r²SCAN", "starting_structure": "a measured one from the Crystallography Open Database"}, "ground_state": {"method": "r²SCAN", "program": "dft", "energy_above_hull_meV_per_atom": 0, "magnetic_order": "none"}, "notes_on_the_results": {"notes": ["By Löwdin's projections in the DFT code, Au's d orbitals hold 9.69 electrons, and dxy + dx²−y² − (dxz + dyz)/2 − dz² is −0.04, with z along the axis of Vzz. These counts move charge from anions to cations, so they compare only between sites with like neighbours, and to about 0.03 electron. A positive imbalance makes Vzz more positive, but uneven p orbitals, which aren't counted, often outweigh it.", "The gradient at Au is less sure than the known error says. Those of linear gold(I) were 11 to 38% too small, and those of square-planar gold(III) up to 1.9 mm/s off, most of all where the measured one is near zero.", "At Na and Sn, a coarser mesh of k-points may change the gradient by up to a quarter, or by 0.04 × 10²¹ V/m² where it is small.", "The remaining notes are on the crystal's structure and ground state.", "Learned potentials relaxed some other structures of this formula and put them higher, and DFT didn't calculate them, so one may still be lower."]}, "run_times": {"this_property": ["r²SCAN single point with electric field gradients (12 atoms, 672 k-points): 2.3 min on 4 vCPUs (Intel Xeon).", "r²SCAN single point with electric field gradients on a coarser k-mesh as a check (12 atoms, 320 k-points): 45 s on 4 vCPUs (Intel Xeon).", "r²SCAN single point (12 atoms, 320 k-points): 13 s on 16 vCPUs (AMD EPYC).", "Together these used 16 vCPU-minutes."]}}